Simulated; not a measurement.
{"formula": "C16H8O9Sn3", "space_group": "P-1", "property": "relaxed structure and formation energy", "method": {"name": "r²SCAN+rVV10", "program": "dft", "known_error": "On molecular and organic crystals with hydrogen in our tests, none with a Hubbard U, it put 14 formation energies 0.1 eV per atom below their measured enthalpies, and made volumes 5% too small, on average. Its competing phases and elements may have used any of our builds. Put on one zero, their energies agreed within 0.13 meV per atom in nine of ten, but about one magnetic run in fifty ended in another state."}, "notes": ["The values with spin–orbit coupling rest on a further run, with no atom moved. All the others leave it out.", "The hull is built from a list of measured and predicted phases of these elements, in the same method. Most of those were relaxed by a learned potential and then loosely by DFT, which in a few left the potential's cell as it was.", "The formation energy leaves out zero-point energy, which matters with so much hydrogen.", "An organic compound can lie far above the hull and still keep, since its bonds change only over high barriers.", "The groups are judged by their atoms' distances, and leave out bonds to metals.", "A label such as Sn1 counts that element's sites, in the structure's order.", "Our list of phases has no other structure of this formula, so none was compared.", "The gap in r²SCAN+rVV10 is typically 20 to 30% too narrow, by our tests."], "structure": {"cell": {"a": 6.882, "b": 7.076, "c": 18.974, "alpha": 84.28, "beta": 89.08, "gamma": 63.45}, "sites": [["Sn", "2i", 0.0089, 0.357, 0.2394], ["Sn", "2i", 0.3265, 0.0581, 0.7694], ["Sn", "2i", 0.4416, 0.5873, 0.2725], ["H", "2i", 0.0114, 0.6889, 0.4472], ["H", "2i", 0.1189, 0.6571, 0.5744], ["H", "2i", 0.2114, 0.149, 0.9279], ["H", "2i", 0.1789, 0.4307, 0.0162], ["H", "2i", 0.3148, 0.0179, 0.0547], ["H", "2i", 0.3694, 0.2005, 0.3817], ["H", "2i", 0.4191, 0.3796, 0.4814], ["H", "2i", 0.4439, 0.3402, 0.1161], ["C", "2i", 0.0075, 0.8237, 0.4708], ["C", "2i", 0.0564, 0.9291, 0.0716], ["C", "2i", 0.0574, 0.9829, 0.571], ["C", "2i", 0.0642, 0.8068, 0.5415], ["C", "2i", 0.1187, 0.8524, 0.1478], ["C", "2i", 0.1215, 0.0805, 0.9594], ["C", "2i", 0.1254, 0.9606, 0.6463], ["C", "2i", 0.1774, 0.0102, 0.0303], ["C", "2i", 0.1953, 0.6006, 0.8849], ["C", "2i", 0.3207, 0.4584, 0.0092], ["C", "2i", 0.3528, 0.5492, 0.9442], ["C", "2i", 0.4266, 0.1139, 0.4336], ["C", "2i", 0.452, 0.2143, 0.4893], ["C", "2i", 0.451, 0.7875, 0.3855], ["C", "2i", 0.4676, 0.4095, 0.0651], ["C", "2i", 0.4746, 0.8994, 0.4442], ["O", "2i", -0.0019, 0.7927, 0.1863], ["O", "2i", 0.0555, 0.5323, 0.8874], ["O", "2i", 0.1444, 0.1156, 0.6691], ["O", "2i", 0.1685, 0.789, 0.6844], ["O", "2i", 0.2085, 0.7115, 0.8288], ["O", "2i", 0.2795, 0.3716, 0.7499], ["O", "2i", 0.2933, 0.8419, 0.172], ["O", "2i", 0.3678, 0.891, 0.3252], ["O", "2i", 0.4842, 0.4099, 0.6057]], "relaxed_in": "r²SCAN+rVV10", "before_relaxation": {"source": "a measured one from the Crystallography Open Database", "space_group": "P-1", "cell": {"a": 6.947, "b": 7.151, "c": 19.14, "alpha": 83.76, "beta": 89.7, "gamma": 64.07}, "sites": [["Sn", "2i", 0.0052, 0.3693, 0.2386], ["Sn", "2i", 0.3184, 0.0565, 0.7691], ["Sn", "2i", 0.449, 0.5935, 0.2732], ["H", "2i", 0.0157, 0.7104, 0.4509], ["H", "2i", 0.1061, 0.679, 0.5692], ["H", "2i", 0.2034, 0.1282, 0.9309], ["H", "2i", 0.2037, 0.432, 0.0164], ["H", "2i", 0.2985, 0.0141, 0.0503], ["H", "2i", 0.3804, 0.1888, 0.3888], ["H", "2i", 0.4231, 0.3542, 0.4823], ["H", "2i", 0.4483, 0.3554, 0.1092], ["C", "2i", 0.0089, 0.8274, 0.4708], ["C", "2i", 0.0557, 0.9321, 0.0714], ["C", "2i", 0.0567, 0.9811, 0.571], ["C", "2i", 0.0638, 0.8083, 0.5412], ["C", "2i", 0.1194, 0.8586, 0.1481], ["C", "2i", 0.1213, 0.0764, 0.9587], ["C", "2i", 0.1242, 0.9576, 0.6468], ["C", "2i", 0.1783, 0.0085, 0.0301], ["C", "2i", 0.1989, 0.5936, 0.8848], ["C", "2i", 0.3237, 0.4593, 0.01], ["C", "2i", 0.3549, 0.5465, 0.9443], ["C", "2i", 0.4291, 0.1129, 0.4335], ["C", "2i", 0.4534, 0.2117, 0.4893], ["C", "2i", 0.4568, 0.7911, 0.3856], ["C", "2i", 0.4689, 0.4138, 0.065], ["C", "2i", 0.4773, 0.9011, 0.4444], ["O", "2i", 0.001, 0.7986, 0.1864], ["O", "2i", 0.0592, 0.5252, 0.8877], ["O", "2i", 0.1395, 0.1112, 0.6697], ["O", "2i", 0.1669, 0.7861, 0.6838], ["O", "2i", 0.2123, 0.7008, 0.8282], ["O", "2i", 0.2755, 0.3657, 0.7498], ["O", "2i", 0.2908, 0.85, 0.1718], ["O", "2i", 0.3779, 0.8928, 0.3247], ["O", "2i", 0.4786, 0.4028, 0.6055]]}}, "values": {"formation_energy_eV_per_atom": -0.553, "energy_above_hull_meV_per_atom": 220, "cohesive_energy_eV_per_atom": 5.5, "band_gap_eV": 2.35, "gap_is_direct": false, "least_direct_gap_eV": 2.37, "density_g_per_cm3": 2.83, "volume_Å3_per_atom": 11.42, "magnetic_order": "none", "formation_energy_with_spin_orbit_eV_per_atom": -0.551, "band_gap_with_spin_orbit_eV": 2.35, "least_direct_gap_with_spin_orbit_eV": 2.37, "covalent_groups_of_non_metals_per_formula_unit": {"C8H4O4": 2}, "dimensions_of_bonding": 3, "is_polar": false, "nearest_neighbours_Å": {"H–C": 1.08, "C–O": 1.25, "C–C": 1.38, "Sn–O": 2.08}, "neighbours": {"Sn1": "4 O at 2.08 to 2.44 Å [SnO₄, all to one side, with angles of 56 to 129°]", "Sn2": "4 O (1 at 2.09, 2 at 2.20 and 1 at 2.86 Å) [SnO₃ trigonal pyramid; 1 more O at 3.02 Å]", "Sn3": "5 O (4 at 2.10 to 2.38 and 1 at 2.87 Å) [2 more O at 3.13 to 3.17 Å]", "H1, H2, H3, H4, H5, H6, H7 and H8": "1 C at 1.08 to 1.09 Å", "C1, C4, C6, C8, C10, C12, C13 and C15": "1 H at 1.08 to 1.09 Å and 2 C at 1.38 to 1.40 Å (C–C–C 120°)", "C2, C3, C11 and C16": "3 C at 1.39 to 1.49 Å", "C5, C7, C9 and C14": "2 O at 1.25 to 1.29 Å (120 to 123° apart) and 1 C at 1.48 to 1.49 Å", "O1, O2, O3, O5, O7 and O9": "1 C at 1.25 to 1.29 Å and 1 Sn at 2.20 to 2.44 Å (C–O–Sn 87 to 137°)", "O4 and O8": "1 C at 1.26 to 1.29 Å and 2 Sn (1 at 2.30 to 2.33 and 1 at 2.86 to 2.87 Å)", "O6": "3 Sn (1 at 2.08, 1 at 2.09 and 1 at 2.10 Å)"}, "shortest_distances_of_other_pairs_Å": {"Sn–C": 2.69, "Sn–Sn": 3.55}, "lowest_mixture_of_other_formulas": [{"formula": "C", "share_of_atoms": 0.431}, {"formula": "H2O", "space_group": "R-3", "share_of_atoms": 0.25, "formation_energy_eV_per_atom": -1.067, "structure_is_from": "the Materials Project"}, {"formula": "SnO2", "space_group": "P4_2/mnm", "share_of_atoms": 0.25, "formation_energy_eV_per_atom": -1.953, "structure_is_from": "the Materials Project"}, {"formula": "CH4", "space_group": "I-43m", "share_of_atoms": 0.069, "formation_energy_eV_per_atom": -0.258, "structure_is_from": "the Materials Project"}], "energy_above_that_mixture_meV_per_atom": 220}, "measured": ["Measured at 223 K: a = 6.947 Å, b = 7.151 Å, c = 19.140 Å, α = 83.76°, β = 89.70° and γ = 64.07° (Wang et al., Crystal Growth & Design, 2010; COD 4501866). The relaxed volume is 3.2% smaller. In the measured cell, the relaxed fractional coordinates put every atom but H within 0.09 Å of its measured place, and every H within 0.19 Å. A measured place of H is often rough, above all where it was found with X-rays, which hardly see H and put it too near the atom that it is bonded to."], "notes_on_the_results": {"notes": ["DFT reaches this structure both by itself and after a learned potential has taken the relaxation's first steps. No distortion of lower symmetry was looked for, except any that an order of spins or orbitals brings, so the crystal may be unstable against one.", "Through their 4 O, Sn1 and Sn2 each share an edge with 1 Sn, and a corner with 1 Sn (Sn–O–Sn 126°). Through its 5 O, Sn3 shares edges with 2 Sn. That count leaves out C.", "The formation energy is relative to grey Sn, H₂ molecules, graphite and O₂ molecules.", "No moments survive from a start with parallel spins.", "The band gap is indirect, from the zone-boundary point k = (0, 0, 0.5) to a point near k = (0.44, 0.28, 0.42). The least direct gap lies at Γ. Here k is in the reciprocal axes of the conventional cell."]}, "run_times": {"relaxation_and_ground_state": ["The learned potential PET-MAD, first guess at the structure, which DFT may not use (72 atoms): 37 s on 4 vCPUs (Intel Xeon).", "r²SCAN+rVV10 single point, 4 runs (72 atoms): from 7 s (9 k-points) to 38 s (50 k-points) on 16 vCPUs, summing to 86 s.", "r²SCAN+rVV10 relaxation, 3 runs (72 atoms): from 7 s (12 k-points, 2 steps) to 45 s (12 k-points, 9 steps) on 16 vCPUs, summing to 75 s.", "r²SCAN+rVV10 single point with band energies, 2 runs (72 atoms, 12 k-points): 18 s (bands at 29 k-points) and 30 s (bands at 55 k-points) on 16 vCPUs.", "r²SCAN+rVV10+SOC single point with band energies (72 atoms, 9 k-points, bands at 13 k-points): 2.3 min on 16 vCPUs (Intel Xeon).", "Together these used 96 vCPU-minutes."]}}